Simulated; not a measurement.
{"property": "adsorption energy", "adsorbate": "SiCl4", "adsorbate_name": "silicon tetrachloride", "adsorbate_formula": "Cl4Si", "surface": "α-quartz SiO₂(0001) with 9.7 geminal silanols per nm²", "series": ["Adsorption of the chlorosilanes on α-quartz SiO₂(0001) with 9.7 geminal silanols per nm², changing the number of Cl", "Adsorption of the methylchlorosilanes on α-quartz SiO₂(0001) with 9.7 geminal silanols per nm², changing the number of Cl", "Adsorption of the compounds SiX4 on α-quartz SiO₂(0001) with 9.7 geminal silanols per nm², changing the ligands", "Adsorption of the compounds MCl4 on α-quartz SiO₂(0001) with 9.7 geminal silanols per nm², changing the central atom M", "Adsorption of SiCl4 on hydroxylated SiO₂, changing its form and face", "Adsorption of SiCl4 on α-quartz SiO₂(0001), changing how the surface is ended"], "definition": "The energy of the slab with one adsorbate, less those of the relaxed clean slab and the free adsorbate, so that a negative one means binding. It has no zero-point, thermal or spin–orbit term.", "method": "Plane-wave PAW DFT, with a dipole correction and Gaussian smearing of 0.01 eV, extrapolated to none. r²SCAN+rVV10 relaxed the slabs at a cutoff of 570 eV with the Γ point. rev-vdW-DF2, RPBE-D3, HSE06-D3 and ωB97M-V are self-consistent single points on those structures, at 510 eV (570 for ωB97M-V). D3 is the dftd3 library's, with zero damping for RPBE and Becke–Johnson damping for HSE06. The free adsorbate is in a box, at Γ. The DFT code's cutoffs are the middle of a smooth edge, and its single points have its search for lower electronic states. The slab's runs have no spin, and that with the adsorbate was tested for a magnetic state.", "slab": "The slab was cut from the bulk crystal, with five planes of Si. Its lowest layers are held at the bulk's places, and their cut bonds are capped with OH. Its top was annealed with the learned potential PET-MAD-S 1.6, and r²SCAN+rVV10 then chose among several forms. Its cell has 35 Si, 84 O and 28 H, and one adsorbate on one side, which is 0.70 per nm².", "search": "The learned potential PET-MAD with D3 and another learned potential proposed poses from 208 starts and 72 further moves. DFT took a few steps in 10 trials, and went on to relax 4. The search was for the whole molecule, and didn't look for its reactions, whose products may lie much lower. Starts were put in contact, so a barrier may lie between the gas and a structure here.", "known_errors": "Against 14 measured energies of small molecules on hydroxylated silica, r²SCAN+rVV10 failed our check. It missed them by 0.51 eV on average (95% of their mean), mostly binding too strongly, and changes between like cases by 0.30 eV (326%). The other methods' errors in the energies were 83% in rev-vdW-DF2, 78% in RPBE-D3, 101% in HSE06-D3 and 93% in ωB97M-V. All but one of those cases set a powder against the best site of a small patch of glass, which has deep hollows and strained Si. They leave out additions across a Si–O bond, by a rule made after the first results. On quartz, the one crystal, r²SCAN+rVV10's error was 5%. None of those adsorbates had Cl or Si. In 76 adsorptions of molecules on silicon and, less often, its oxide and nitride, mostly weak ones, the mean differences from our values corrected to CCSD(T) were 8% (0.05 eV) for r²SCAN+rVV10, 10% for rev-vdW-DF2, 12% for ωB97M-V, 15% for RPBE-D3 and 17% for HSE06-D3. In 70 random cases, two searches that were at least as thorough as this one differed by over 0.05 eV in five (by up to 1.2 eV, or about 50%), and in a sixth only one of them found a minimum with the molecule whole. So a lower structure is missed in a few per cent or more. In 25 cases, 1.3 to 2 times the area moved the energy by 0.02 eV on average (1%), and 0.19 at most. In 27 cases on nine crystalline faces, a slab half as thick again moved it by 0.01 eV on average (1%) and 0.08 at most, but on rutile TiO₂(110) the thickness moved it by up to 0.3 eV (12%).", "adsorption_energy_eV": {"r²SCAN+rVV10": -0.37, "rev-vdW-DF2": -0.3, "RPBE-D3": -0.31, "HSE06-D3": -0.41, "ωB97M-V": -0.4}, "agreement": "The 5 functionals agree on the sign. They span 0.11 eV, or 30% of r²SCAN+rVV10's value.", "in_r²SCAN+rVV10": {"geometry": {"about": "A bond here is a distance within 0.4 Å of the sum of two covalent radii, or 0.3 Å with H.", "binding": "No atom of it is within bonding distance of the surface, and it has no ordinary hydrogen bond.", "pair_that_comes_nearest_to_a_bond_ang": {"adsorbate Cl to surface Si": 3.81}, "height_of_its_lowest_Cl_over_the_outermost_O_ang": 2.52, "its_most_changed_bonds_free_and_adsorbed_ang": {"Si–Cl": [[2.022, 2.026], [2.022, 2.025], [2.022, 2.024], [2.022, 2.021]]}, "largest_move_in_the_slab_but_for_H_ang": {"O": 0.04}, "shortest_distance_to_its_periodic_images_ang": 9.81}, "parts_of_the_energy_eV": {"straining_the_slab": 0.0, "straining_the_adsorbate": 0.0, "joining_the_two_in_those_shapes": -0.37}, "rVV10's_term_within_the_whole_eV": -0.27, "bader_charges_e": {"net_on_the_adsorbate's_atoms": 0.01}, "dipole_of_the_free_adsorbate_debye": 0.0, "shift_of_the_vacuum_level_on_adsorption_eV": -0.04, "vibrations": {"about": "Harmonic and unscaled. The slab is fixed. Modes against the surface are rough, and those under 100 cm⁻¹ aren't listed.", "free_per_cm": [614, 611, 611, 416, 218, 218, 218, 145, 145], "adsorbed_per_cm": [611, 605, 603, 413, 218, 217, 216, 151, 149], "change_of_zero_point_energy_on_adsorption_eV": 0.01}, "structure": {"about": "In Å, from the slab's nearest atom, with z along the outward normal.", "cell_ang": [[12.878, 0.0, 0.0], [-6.439, 11.153, 0.0], [0.0, 0.0, 30.0]], "adsorbate": ["Si -1.77 -0.30 3.10", "Cl -1.17 1.50 2.38", "Cl -1.65 -0.25 5.12", "Cl -3.69 -0.67 2.57", "Cl -0.56 -1.76 2.40"], "nearest_atoms_of_the_slab": ["H 0.00 0.00 0.00", "H -2.44 -1.26 -0.17", "O -2.02 -0.40 -0.34", "O 0.95 0.21 -0.03", "O -3.68 1.77 -0.03", "O -2.77 -3.01 -0.03", "H 1.27 1.94 -0.12", "H -4.63 1.57 -0.02", "H -3.72 -3.21 -0.03", "Si -2.75 0.87 -1.03", "H 2.17 -2.84 -0.12", "H -3.34 3.53 -0.12"]}}, "orbital_levels_from_the_vacuum_eV": {"about": "A thin slab's edges differ from a thick crystal's, and may be those of either face. An empty level within 1.2 eV of the vacuum is left out.", "r²SCAN+rVV10": {"clean_slab_over_the_whole_zone": {"highest_filled": -8.37, "lowest_empty": -1.91}, "free_adsorbate": {"highest_filled": -8.47, "lowest_empty": -1.39}, "with_the_adsorbate_on_the_mesh": {"highest_filled": -8.33, "lowest_empty": -1.9, "shares_of_those_on_the_adsorbate": [0.02, 0.12]}}, "HSE06": {"clean_slab_over_the_whole_zone": {"highest_filled": -9.29, "lowest_empty": -1.64}, "free_adsorbate": {"highest_filled": -9.15, "lowest_empty": -1.26}, "with_the_adsorbate_on_the_mesh": {"highest_filled": -9.18, "lowest_empty": -1.66, "shares_of_those_on_the_adsorbate": [0.92, 0.2]}}}, "runs_below": "They are those on the slab with its adsorbate, and any that ran out of memory. The references' had like inputs, and are left out with their warnings. The first steps were stopped after six on purpose, which the DFT code can call a failure.", "run_times": ["relaxations with a learned potential, and not DFT, 2 runs (152 atoms): 1 to 28 s each on one shared H100.", "anneals by molecular dynamics, and relaxations with a learned potential, and not DFT (152 atoms): 47 s on one shared H100.", "search for poses with the learned potential PET-MAD-S 1.6.0 and D3 (152 atoms): 1,566 s on 16 vCPUs (AMD EPYC).", "r²SCAN+rVV10 first steps from several poses in the DFT code, 3 runs (152 atoms): 111 to 223 s each on 8 vCPUs (AMD EPYC).", "r²SCAN+rVV10 relaxation, 4 runs (152 atoms): 25 to 169 s each on 8 vCPUs (AMD EPYC).", "r²SCAN+rVV10 forces at displaced structures, for vibrations, in the DFT code (152 atoms): 629 s on 8 vCPUs (AMD EPYC).", "r²SCAN+rVV10 single point, 2 runs (152 atoms): 85 to 129 s each on 8 vCPUs (AMD EPYC).", "rev-vdW-DF2 and RPBE single points (152 atoms): 36 s on 8 vCPUs (AMD EPYC).", "HSE06 single point (152 atoms): 21 s on one H200.", "ωB97M-V single point (152 atoms): 27 s on one H200."]}